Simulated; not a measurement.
{"formula": "VPdPt", "space_group": "Imm2", "property": "Bader charges", "method": {"name": "r²SCAN, with Bader's analysis of the density", "program": "our DFT code", "known_error": "In our tests on over 100 crystals, our DFT code's and VASP's mean charges of an element differed by 0.01 e in the median, and by about 0.3 e at most, in perchlorates, where our DFT code's match a calculation with all the electrons."}, "notes": ["A Bader charge is not an oxidation state: in a salt it's usually smaller, and in an alloy it also counts how the atoms share the space.", "Our own script averages the atoms' charges, and gives any maximum of the density on a bond between two like atoms of a non-metal or metalloid to those atoms.", "Electrons between the atoms, as in an electride, count as an atom's unless the density has a maximum there.", "The values leave out spin–orbit coupling."], "caution": "The crystal's structure or ground state is in some doubt; see the notes after the results.", "values": {"mean_charges_e": {"V": 1.24, "Pd": -0.42, "Pt": -0.82}, "mean_basin_volumes_Å3": {"V": 9.8, "Pd": 15.5, "Pt": 18.0}}, "structure": {"cell": {"a": 2.735, "b": 3.816, "c": 8.312}, "sites": [["V", "2a", 0, 0, 0], ["Pd", "2a", 0, 0, 0.334], ["Pt", "2a", 0, 0, 0.6594]], "relaxed_in": "r²SCAN", "starting_structure": "a calculated one from the Open Quantum Materials Database"}, "ground_state": {"method": "r²SCAN", "program": "our DFT code", "energy_above_hull_meV_per_atom": 12, "magnetic_order": "antiferromagnetic"}, "notes_on_the_results": {"notes": ["The remaining notes are on the crystal's structure and ground state.", "The crystal lies 12 meV per atom above another structure of this formula, one from our own calculations in space group Cmcm.", "Only some starts reach its moments, and DFT often gives such a metal moments that the real one lacks, so this one's may not be real.", "In its magnetic order, a distortion strains the crystal by up to 0.2%, which is averaged out in the structure that is given."]}, "run_times": {"this_property": ["Our DFT code, r²SCAN single point with Bader charges (6 atoms, 972 k-points, spin-polarised): 37 s on 16 vCPUs (AMD EPYC)."]}}